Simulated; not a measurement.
{"formula": "Ti4CrSb2", "space_group": "I4/mcm", "property": "Mössbauer parameters", "of": {"nucleus": "121Sb"}, "method": {"name": "r²SCAN", "program": "dft", "known_error": "In our tests its isomer shifts missed 16 measured ones by 0.5 mm/s on average, and its quadrupole couplings missed 83 measured ones of various elements, three of them Sb's, by 10% in the median."}, "notes": ["The parameters are for atoms at rest. Velocities are for the γ ray of 37.13 keV. The coupling is eQVzz, for the ground level's tabulated quadrupole moment Q of −543 mb (Stone, IAEA, INDC(NDS)-0833, 2021).", "The hyperfine field rests on the calculated magnetic order, leaves out its orbital and dipolar parts, and isn't given as a value. At Sb in Pd₂MnSb it was 15% too large (Phys. Rev. C 13, OSTI 7362589).", "The isomer shift is against InSb, from the density at the nucleus by a straight line that is fitted to the measured shifts of 16 sites. In our tests that line put InSb itself at +0.47 mm/s, and not at zero. How well it ranks similar crystals hasn't been tested.", "Spin–orbit coupling is left out, which can move the gradients at and beside Sb. In our tests it moved some heavy elements' by next to nothing, and Bi's in Bi₂Se₃ by over half.", "The gradients are those of the magnetic state, whose order, uneven filling of the orbitals or slight distortion can give a site a gradient or an asymmetry that the structure's symmetry forbids.", "The remaining notes are on the crystal's structure and ground state.", "r²SCAN puts the magnetic metals Cr, Fe and Co too low in energy beside many of their compounds, so one that has been made can seem unstable, most of all where that element is among its competing phases."], "caution": "The crystal's structure or ground state is in some doubt; see the notes after the results.", "structure": {"cell": {"a": 10.334, "c": 5.017}, "sites": [["Ti", "16k", 0.0801, 0.1985, 0], ["Cr", "4a", 0, 0, 0.25], ["Sb", "8h", 0.1454, 0.6454, 0]], "relaxed_in": "r²SCAN", "starting_structure": "a guess, made by putting other elements into another crystal's structure, and relaxing or resizing it with learned potentials"}, "values": {"sites": {"Sb": {"isomer_shift_mm_per_s": 1.01, "quadrupole_coupling_mm_per_s": -4.89, "Vzz_1e21_V_per_m2": 11.1, "asymmetry": 0.22, "Vzz_axis": "along c", "contact_hyperfine_field_T": null}}}, "ground_state": {"method": "r²SCAN", "program": "dft", "energy_above_hull_meV_per_atom": 91, "magnetic_order": "ferrimagnetic", "kind_of_order_is_decided_in_this_method": false}, "notes_on_the_results": {"notes": ["At Sb the calculation gives a contact hyperfine field of size 5.2 T.", "By Löwdin's projections, Sb's valence shell holds 1.64 s and 3.91 p electrons, of which the p orbital along the axis of Vzz holds 1.29 electrons, and the two across it 1.31 each on average. These counts move charge from anions to cations, so they compare only between sites with like neighbours, and to about 0.03 electron. In our tests an imbalance of under 0.2 electron followed the gradient poorly. In a few test crystals an s electron was worth about −19 mm/s of shift, and a p electron +1.", "The remaining notes are on the crystal's structure and ground state.", "The magnetic order is undecided, since the lowest states are too close to rank with confidence. DFT often gives a metal weak moments that the real one lacks, so this one's may not be real."]}, "run_times": {"this_property": ["r²SCAN single point with electric field gradients, 2 runs (14 atoms, spin-polarised): 2.3 min (320 k-points) and 2.5 min (648 k-points) on 16 vCPUs (Intel Xeon).", "r²SCAN single point (14 atoms, 320 k-points, spin-polarised): 75 s on 16 vCPUs (AMD EPYC).", "Together these used 97 vCPU-minutes."]}}